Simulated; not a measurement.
{"formula": "V2CoSi", "space_group": "Ama2", "property": "magnetic ground state among collinear orders", "method": {"name": "r²SCAN", "program": "dft", "known_error": "On metals of V to Ni other than oxides and halides in our tests, it told rightly whether a magnet has a net moment or is an antiferromagnet in 82 of 96, made strong magnets' net moments 14% too large on average, and gave moments to 13 of 22 that have no magnetic order. Its competing phases and elements may have used any of our builds. Put on one zero, their energies agreed within 0.13 meV per atom in nine of ten, but about one magnetic run in fifty ended in another state."}, "notes": ["The moments are spins alone, and a site's is that within a sphere whose radius is about 0.4 of its atom's shortest bond.", "A label such as V2 counts that element's sites, in the structure's order.", "The polarisation is averaged over about 0.1 eV.", "Moments that are too large can reverse the polarisation's sign, as they do in iron.", "r²SCAN puts the magnetic metals Cr, Fe and Co too low in energy beside many of their compounds, so one that has been made can seem unstable, most of all where that element is among its competing phases.", "In our tests r²SCAN made most magnetic metals' net moments too large, a few by over half. A weak moment can be several times too large, and even a large one may not be real."], "caution": "Some of these results are doubtful; see the notes after them.", "structure": {"cell": {"a": 4.478, "b": 6.508, "c": 6.551}, "sites": [["V", "4a", 0, 0, 0], ["V", "4b", 0.25, 0.1139, 0.3712], ["Co", "4b", 0.25, 0.3689, 0.1208], ["Si", "4b", 0.25, 0.2403, 0.7421]], "relaxed_in": "r²SCAN", "starting_structure": "a guess, made by putting other elements into another crystal's structure, and relaxing or resizing it with learned potentials"}, "values": {"magnetic_order": "ferromagnetic", "kind_of_order_is_decided_in_this_method": true, "net_moment_μB_per_formula_unit": 0.9, "magnetisation_T": 0.22, "site_moments_μB": {"V2": 0.11, "Co": 0.85}, "spin_polarisation_at_fermi_level_percent": 2, "list_of_orders": [{"order": "parallel spins", "energy_meV_per_magnetic_atom": 0}, {"order": "spins opposed in none of the Co–Co pairs at 2.81 Å and all at 4.26 Å", "energy_meV_per_magnetic_atom": 9.5}, {"order": "spins opposed in all of the Co–V2 pairs at 2.28 Å, all of the Co–Co pairs at 2.81 Å and none at 4.26 Å (0.4 μB on V)", "energy_meV_per_magnetic_atom": 11.7}]}, "ground_state": {"method": "r²SCAN", "program": "dft", "energy_above_hull_meV_per_atom": 85}, "notes_on_the_results": {"notes": ["By their coarse meshes of k-points, the list's energies can be several meV off.", "This is the lowest state found from 13 collinear starts. The list's distances and energies, per Co, are from rougher runs with fewer k-points, on the structure relaxed from parallel spins. With the two compared states relaxed and with the full k-points, the best other state lies 9.1 meV per Co higher. The list leaves out further states, from +16.7 up."]}}